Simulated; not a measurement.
{"formula": "Ti2PtAs2", "space_group": "P6_3/mmc", "property": "relaxed structure and formation energy", "method": {"name": "r²SCAN", "program": "dft", "known_error": "On compounds other than oxides and halides in our tests, it missed measured formation enthalpies by 0.06 eV per atom and volumes by 1.6% on average. Its competing phases and elements may have used any of our builds. Put on one zero, their energies agreed within 0.13 meV per atom in nine of ten, but about one magnetic run in fifty ended in another state."}, "notes": ["The values with spin–orbit coupling rest on a further run, with no atom moved. All the others leave it out.", "The hull is built from a list of measured and predicted phases of these elements, in the same method. Most of those were relaxed by a learned potential and then loosely by DFT, which in a few left the potential's cell as it was.", "In our tests the cohesive energies of 22 transition metals missed by 0.4 eV per atom on average, and a compound carries its elements' errors in proportion.", "The states at the Fermi level are averaged over about 0.1 eV.", "A label such as As1 counts that element's sites, in the structure's order.", "The formation energy is relative to ω-Ti (lower in r²SCAN than its usual form), fcc Pt and black As (not its usual form).", "Our list of phases has no other structure of this formula, so none was compared."], "structure": {"cell": {"a": 4.033, "c": 12.186}, "sites": [["Ti", "4f", "1/3", "2/3", 0.6037], ["Pt", "2b", 0, 0, 0.25], ["As", "2a", 0, 0, 0], ["As", "2c", "1/3", "2/3", 0.25]], "relaxed_in": "r²SCAN", "before_relaxation": {"source": "a guess, made by putting other elements into a known structure and scaling its cell", "space_group": "P6_3/mmc", "cell": {"a": 3.838, "c": 13.126}, "sites": [["Ti", "4f", "1/3", "2/3", 0.6131], ["Pt", "2b", 0, 0, 0.25], ["As", "2a", 0, 0, 0], ["As", "2c", "1/3", "2/3", 0.25]]}}, "values": {"formation_energy_eV_per_atom": -0.717, "energy_above_hull_meV_per_atom": 271, "cohesive_energy_eV_per_atom": 4.87, "band_gap_eV": 0.0, "states_at_fermi_level_per_eV_per_atom": 0.34, "unenhanced_sommerfeld_coefficient_mJ_per_K2_per_mol_of_atoms": 0.8, "density_g_per_cm3": 8.52, "volume_Å3_per_atom": 17.17, "magnetic_order": "none", "formation_energy_with_spin_orbit_eV_per_atom": -0.709, "band_gap_with_spin_orbit_eV": 0.0, "states_at_fermi_level_with_spin_orbit_per_eV_per_atom": 0.34, "dimensions_of_bonding": 3, "is_polar": false, "nearest_neighbours_Å": {"Pt–As": 2.33, "Ti–As": 2.65}, "neighbours": {"Ti": "6 As (3 at 2.65 and 3 at 2.93 Å), 3 Pt at 2.93 Å and 3 Ti at 3.44 Å [TiAs₆ octahedron, uneven bonds, angles 87 to 99°]", "Pt": "5 As (3 at 2.33 and 2 at 3.05 Å) and 6 Ti at 2.93 Å [PtAs₃ trigonal plane]", "As1": "6 Ti at 2.65 Å and 2 Pt at 3.05 Å", "As2": "3 Pt at 2.33 Å and 6 Ti at 2.93 Å"}, "lowest_mixture_of_other_formulas": [{"formula": "TiAs", "space_group": "P6_3/mmc", "share_of_atoms": 0.686, "formation_energy_eV_per_atom": -1.06, "structure_is_from": "the Materials Project"}, {"formula": "TiPt3", "space_group": "P6_3/mmc", "share_of_atoms": 0.229, "formation_energy_eV_per_atom": -0.919, "structure_is_from": "the Materials Project"}, {"formula": "PtAs2", "space_group": "Pa-3", "share_of_atoms": 0.086, "formation_energy_eV_per_atom": -0.592, "structure_is_from": "the Materials Project"}], "energy_above_that_mixture_meV_per_atom": 271}, "notes_on_the_results": {"notes": ["DFT reaches this structure both by itself and after a learned potential has taken the relaxation's first steps. No distortion of lower symmetry was looked for, except any that an order of spins or orbitals brings, so the crystal may be unstable against one.", "Through its 6 As, Ti shares faces with 1 Ti and 3 Pt, edges with 9 Ti, and corners with 9 Ti (Ti–As–Ti 133 to 180°) and 6 Pt. Through its 5 As, Pt shares faces with 6 Ti, and corners with 12 Ti and 8 Pt (Pt–As–Pt 120 to 180°).", "No lower state came from starting with parallel or opposed spins."]}, "run_times": {"relaxation_and_ground_state": ["The learned potential PET-MAD, first guess at the structure, which DFT may not use (10 atoms): 9 s on 4 vCPUs (Intel Xeon).", "r²SCAN single point, 11 runs (10 atoms): from 4 s (300 k-points, light settings) to 13 s (72 k-points, spin-polarised) on 4 vCPUs (AMD EPYC), summing to 1.7 min.", "r²SCAN single point, 2 runs (20 atoms, 150 k-points, spin-polarised, light settings): 15 to 42 s each on 16 vCPUs (AMD EPYC).", "r²SCAN relaxation, 3 runs (10 atoms): from 10 s (98 k-points, 5 steps) to 12 s (243 k-points, 6 steps) on 4 vCPUs (AMD EPYC), summing to 32 s.", "r²SCAN single point with band energies (10 atoms, 400 k-points, bands at 128 k-points): 10 s on 16 vCPUs (AMD EPYC).", "r²SCAN single point with density of states (10 atoms, 147 k-points, 1,176-point k-mesh for the density of states): 15 s on 4 vCPUs (AMD EPYC).", "r²SCAN+SOC single point with density of states (10 atoms, 147 k-points, 1,176-point k-mesh for the density of states): 21 s on 16 vCPUs (AMD EPYC).", "Together these used 34 vCPU-minutes."]}}